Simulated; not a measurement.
{"formula": "SrAgSeBr", "space_group": "R-3m", "property": "effective masses", "method": {"name": "r²SCAN+rVV10 without spin–orbit coupling or phonons, as the bare bands' conductivity masses, averaged over each edge's carriers at 300 K", "program": "The DFT code and BoltzTraP2 26.3.1", "known_error": "In our tests against HSE06 with spin–orbit coupling, r²SCAN's mean masses were 8% off for the electrons of 12 semiconductors and 13% off for the holes of nine, which were mostly too light."}, "notes": ["A carrier's mass is the harmonic mean over directions.", "The distance to the next band is the least at one k-point, among the states within 0.1 eV of the edge.", "Spin–orbit coupling splits a degenerate valence top, and can make the holes' density-of-states mass lighter.", "The remaining notes are on the crystal's structure and ground state.", "r²SCAN+rVV10 puts Cu's and Ag's filled d levels too high, so such a compound's gap is typically 0.6 to 1.1 eV too narrow, and can close."], "structure": {"cell": {"a": 4.451, "c": 40.036}, "sites": [["Ag", "6c", 0, 0, 0.1881], ["Sr", "6c", 0, 0, 0.4102], ["Se", "6c", 0, 0, 0.12], ["Br", "6c", 0, 0, 0.2965]], "relaxed_in": "r²SCAN+rVV10", "starting_structure": "a calculated one from the Alexandria database"}, "values": {"electron_mass_mₑ": 0.34, "electron_masses_by_direction_mₑ": {"in the ab plane": 0.29, "along c": 0.52}, "electron_density_of_states_mass_mₑ": 0.33, "effective_density_of_conduction_states_at_300_K_per_cm3": 4.8e+18, "conduction_bottom_at": "Γ", "distance_to_the_next_conduction_band_eV": 0.83, "hole_mass_mₑ": 2.3, "hole_masses_by_direction_mₑ": {"in the ab plane": 1.6, "along c": 16}, "hole_density_of_states_mass_mₑ": 4.0, "effective_density_of_valence_states_at_300_K_per_cm3": 2e+20, "valence_top_at": "Γ", "distance_to_the_next_valence_band_eV": 0.0}, "ground_state": {"method": "r²SCAN+rVV10", "program": "dft", "energy_above_hull_meV_per_atom": 36, "magnetic_order": "none"}, "notes_on_the_results": {"notes": ["Two bands meet at the valence top, to within 5 meV."]}, "run_times": {"this_property": ["r²SCAN+rVV10 single point with band energies, 2 runs (8 atoms, 49 k-points): 6 s (bands at 1 k-point) and 13 s (bands at 30 k-points) on 4 vCPUs (Intel Xeon).", "r²SCAN+rVV10 single point with band energies, 5 runs (8 atoms, 49 k-points): from 4 s (bands at 165 k-points) to 22 s (bands at 320 k-points) on 16 vCPUs, summing to 57 s.", "BoltzTraP2, band interpolation and Boltzmann transport (8 atoms, 6 bands, 430 irreducible k-points): 12 s on 4 vCPUs (AMD EPYC).", "Together these used 17 vCPU-minutes."]}}